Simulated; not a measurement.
{"formula": "SmIrSi3", "space_group": "I4mm", "property": "Seebeck coefficient against doping and temperature", "of": {"carriers": "holes"}, "method": {"name": "Boltzmann equation at a constant relaxation time, on HSE06's bands without spin–orbit coupling, as our own script fitted them to its levels and r²SCAN's", "program": "Our DFT code and BoltzTraP2 26.3.1", "known_error": "In our tests on five undoped semimetals at 300 K, it had the wrong sign in two, and missed the measured coefficients by 8 to 79 μV/K, while it gave another, Fe₂VAl, a false gap of about 1 eV. In later tests with our DFT code on ScAs and WSi₂, whose bands overlap by over 1 eV, it had the right signs, and missed their small coefficients by up to 7 μV/K. Our only test on a doped crystal whose bands overlap by over 0.1 eV in r²SCAN was Cu₃SbSe₄, which is really a semiconductor, and there it missed measured coefficients by up to 370 μV/K. Those tests were with spin–orbit coupling."}, "notes": ["Each mass is that of one parabolic band with as many holes and the same conductivity or Seebeck coefficient. Those are of the holes alone, and count the undoped crystal's own among them.", "The values without an axis are for grains of all orientations side by side.", "While one sign of carrier conducts, the coefficient depends on how the relaxation time changes with energy, and not on its length. The second set of values has scattering in proportion to the density of states, which in doped crystals missed measurements by more, nearly always falling short, and sometimes had the wrong sign. Among undoped semimetals it had the measured sign in CoSi, NbP, NbAs, TaAs and ScAs, but on r²SCAN's bands not in Fe₂VAl.", "Doping only moves the Fermi level in the static crystal's bands, which is crude at 10²¹ per cm³. Phonon drag and polarons are left out, and whether the crystal can be so doped or so heated isn't calculated.", "The remaining notes are on the crystal's structure and ground state.", "Sm is calculated as trivalent, with its 4f electrons held in the core, so their moment and levels are left out. Its PAW file is pslibrary's, regenerated with an added f projector that was set by agreement with VASP.", "The ground state's values with spin–orbit coupling are our DFT code's without it, plus the changes that VASP finds in r²SCAN, since our DFT code can't add it with our PAW files that hold 4f electrons in the core."], "caution": "Some of these results are doubtful; see the notes after them.", "structure": {"cell": {"a": 4.214, "c": 9.797}, "sites": [["Sm", "2a", 0, 0, 0], ["Ir", "2a", 0, 0, 0.3444], ["Si", "2a", 0, 0, 0.5836], ["Si", "4b", 0, 0.5, 0.2343]], "relaxed_in": "r²SCAN", "starting_structure": "a calculated one from the Materials Project"}, "values": {"net_doping_per_cm3": [1e+18, 1e+19, 1e+20, 1e+21], "seebeck_coefficient_microvolt_per_K": {"300 K": [4, 4, 4, 3], "600 K": [6, 6, 6, 6], "900 K": [7, 7, 8, 7]}, "seebeck_coefficient_with_scattering_by_density_of_states_microvolt_per_K": {"300 K": [9, 9, 9, 5], "600 K": [14, 14, 14, 10], "900 K": [17, 17, 17, 13]}, "seebeck_coefficient_by_axis_microvolt_per_K": {"a": {"300 K": [4, 4, 4, 3], "600 K": [6, 6, 6, 5], "900 K": [5, 5, 5, 5]}, "c": {"300 K": [4, 4, 4, 3], "600 K": [8, 8, 8, 7], "900 K": [12, 12, 12, 11]}}, "conductivity_over_relaxation_time_1e18_per_ohm_m_s": {"300 K": [390, 390, 390, 410], "600 K": [390, 390, 390, 400], "900 K": [390, 390, 390, 400]}, "conductivity_over_relaxation_time_by_axis_1e18_per_ohm_m_s": {"a": {"300 K": [400, 400, 400, 420], "600 K": [400, 400, 400, 410], "900 K": [400, 400, 400, 410]}, "c": {"300 K": [370, 370, 370, 390], "600 K": [370, 370, 370, 390], "900 K": [370, 370, 370, 390]}}, "undoped_seebeck_coefficient_microvolt_per_K": {"300 K": 4, "600 K": 6, "900 K": 7}, "undoped_seebeck_coefficient_with_scattering_by_density_of_states_microvolt_per_K": {"300 K": 9, "600 K": 14, "900 K": 17}, "undoped_seebeck_coefficient_by_axis_microvolt_per_K": {"a": {"300 K": 4, "600 K": 6, "900 K": 5}, "c": {"300 K": 4, "600 K": 8, "900 K": 12}}, "undoped_conductivity_over_relaxation_time_1e18_per_ohm_m_s": {"300 K": 390, "600 K": 390, "900 K": 390}, "undoped_conductivity_over_relaxation_time_by_axis_1e18_per_ohm_m_s": {"a": {"300 K": 400, "600 K": 400, "900 K": 400}, "c": {"300 K": 370, "600 K": 370, "900 K": 370}}, "undoped_carriers_of_each_sign_per_cm3": {"300 K": 3.4e+21, "600 K": 3.5e+21, "900 K": 3.5e+21}, "fermi_level_below_the_valence_band_top_eV": {"300 K": [0.89, 0.89, 0.9, 0.97], "600 K": [0.9, 0.9, 0.9, 0.97], "900 K": [0.9, 0.9, 0.91, 0.98]}, "conductivity_mass_in_electron_masses": {"300 K": [0.53, 0.53, 0.53, 0.51], "600 K": [0.53, 0.53, 0.53, 0.52], "900 K": [0.53, 0.53, 0.53, 0.53]}, "seebeck_mass_in_electron_masses": {"300 K": [1.2, 1.2, 1.2, 1.0], "600 K": [1.1, 1.1, 1.1, 1.0], "900 K": [1.1, 1.1, 1.0, 0.97]}, "highest_power_factor_over_relaxation_time_1e10_W_per_m_K2_s": {"300 K": 0.59, "600 K": 1.6, "900 K": 2.2}, "doping_at_that_power_factor_per_cm3": {"300 K": 1e+17, "600 K": 1e+17, "900 K": 2e+20}, "seebeck_coefficient_at_that_power_factor_microvolt_per_K": {"300 K": 4, "600 K": 6, "900 K": 8}, "overlap_of_these_bands_eV": 2.29}, "ground_state": {"method": "r²SCAN", "program": "our DFT code", "energy_above_hull_meV_per_atom": 0, "magnetic_order_without_4f_moments": "none"}, "notes_on_the_results": {"notes": ["The bands are r²SCAN's, corrected by a fit to HSE06's own levels at 60 k-points. Near the edges the fit misses a point that is left out of it by about 6 meV, on average.", "The bands have an overlap of 2.29 eV, against an overlap of 2.00 eV in r²SCAN. A narrow gap or an overlap can change much with the method, and these results with it. The 4f electrons of Sm are held in the core. That leaves out their moments, which would scatter the carriers, and their levels, which may lie in the gap and trap them.", "Within 0.3 eV of their top, the valence bands have maxima at a point near k = (0, 0, 0.83) (2 valleys). Here k is in the reciprocal axes of the conventional cell. Valleys with a barrier of under 15 meV between them count as one.", "These bands leave out spin–orbit coupling, which our DFT code can't give with the PAW files that we made to hold 4f in the core. It would change the coefficient wherever it splits or moves a band's edge. In VASP's r²SCAN, the bands have an overlap of 1.93 eV with it, and an overlap of 1.85 eV without.", "BoltzTraP2 interpolated the bands from 811 k-points that symmetry leaves distinct, and misses further points in and around the overlap by about 7 meV.", "If the real crystal has a gap, even HSE06 may leave it too narrow or closed, since the structure was relaxed without one, which can move the bonds that set it.", "The undoped crystal's own electrons and holes change the coefficient by 10 μV/K or more up to 10²¹ per cm³ at 300 K, up to 10²¹ at 600 K and up to 10²¹ at 900 K, and the second set's often at heavier doping and lower temperature too. Those values hang on the overlap, and on giving electrons and holes the same relaxation time.", "The undoped values hang on the overlap, and the coefficient above all on the assumption that electrons and holes have the same relaxation time.", "The highest power factor is sought among the dopings of 10¹⁷ to 10²¹ per cm³ that give the coefficient the carriers' own sign, and leave the Fermi level within 0.5 eV of the overlap. At 300 and 600 K it is still rising at one of those limits. At 300, 600 and 900 K its coefficient is under 100 μV/K in size, so the carriers' own conduction of heat would leave a poor thermoelectric."]}, "run_times": {"this_property": ["Our DFT code, r²SCAN single point with band energies, 7 runs (5 atoms, 600 k-points): from 10 s (bands at 12 k-points) to 19 s (bands at 257 k-points) on 4 vCPUs (AMD EPYC), summing to 99 s.", "Gaussian-process model of a hybrid's correction to the bands, 3 runs: 1 to 2 s each on 4 vCPUs, summing to 4 s.", "Our DFT code, HSE06 single point with band energies, 2 runs (5 atoms, 75 k-points, light settings): 89 s (bands at 20 k-points) and 1.7 min (bands at 28 k-points) on 16 vCPUs (AMD EPYC).", "BoltzTraP2, band interpolation and Boltzmann transport (5 atoms, 7 bands, 811 irreducible k-points): 47 s on 4 vCPUs (AMD EPYC).", "BoltzTraP2, band interpolation and search for valleys (5 atoms, 7 bands, 811 irreducible k-points): 40 s on 4 vCPUs (AMD EPYC).", "Together these used 63 vCPU-minutes."]}}